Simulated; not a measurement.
{"formula": "Sr2MoO5", "space_group": "C2/m", "property": "effective masses", "method": {"name": "r²SCAN without spin–orbit coupling or phonons, as the bare bands' conductivity masses, averaged over each edge's carriers at 300 K", "program": "The DFT code and BoltzTraP2 26.3.1"}, "notes": ["A carrier's mass is the harmonic mean over directions.", "The distance to the next band is the least at one k-point, among the states within 0.1 eV of the edge.", "A density-of-states mass gives the effective density of states at 300 K, and can lie under the conductivity mass where a band isn't parabolic.", "Coordinates of k are in the reciprocal axes of the conventional cell.", "The remaining notes are on the crystal's structure and ground state.", "The gap in r²SCAN is typically 20 to 30% too narrow, by our tests."], "caution": "Some of these results are doubtful; see the notes after them.", "values": {"electron_mass_mₑ": 8.9, "electron_masses_by_direction_mₑ": {"at 17° from c": 7.2, "along b": 7.9, "at 17° from the normal to the bc plane": 15}, "electron_density_of_states_mass_mₑ": 7.0, "effective_density_of_conduction_states_at_300_K_per_cm3": 4.6e+20, "conduction_bottom_at": "zone-boundary point k = (1, 0, −0.5)", "distance_to_the_next_conduction_band_eV": 0.0, "hole_mass_mₑ": 4.0, "hole_masses_by_direction_mₑ": {"along b": 1.4, "at 13° from a": 25, "at 13° from the normal to the ab plane": 46}, "hole_density_of_states_mass_mₑ": 6.5, "effective_density_of_valence_states_at_300_K_per_cm3": 4.1e+20, "valence_top_at": "zone-boundary point k = (1, 0, −0.5)", "distance_to_the_next_valence_band_eV": 0.35}, "structure": {"cell": {"a": 12.804, "b": 6.068, "c": 7.464, "beta": 108.53}, "sites": [["Sr", "4i", 0.015, 0, 0.7727], ["Sr", "4i", 0.3548, 0, 0.9029], ["Mo", "4i", 0.3154, 0, 0.3677], ["O", "4g", 0, 0.2458, 0], ["O", "4i", 0.1859, 0, 0.4019], ["O", "4i", 0.4146, 0, 0.5932], ["O", "8j", 0.1757, 0.2664, 0.7727]], "relaxed_in": "r²SCAN", "starting_structure": "a calculated one from the Open Quantum Materials Database"}, "ground_state": {"method": "r²SCAN", "program": "dft", "energy_above_hull_meV_per_atom": 93, "magnetic_order": "none"}, "notes_on_the_results": {"on_the_method": {"known_error": "We have no test on bands as narrow as its electrons' and holes', whose masses depend strongly on the functional, and whose real carriers often hop as small polarons."}}, "run_times": {"this_property": ["r²SCAN single point with band energies, 4 runs (16 atoms, 36 k-points): from 10 s (bands at 72 k-points) to 25 s (bands at 320 k-points) on 16 vCPUs (AMD EPYC), summing to 66 s.", "BoltzTraP2, band interpolation and Boltzmann transport (16 atoms, 7 bands, 325 irreducible k-points): 4 s on 4 vCPUs (AMD EPYC).", "Together these used 18 vCPU-minutes."]}}